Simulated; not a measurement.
{"formula": "Co3O4", "space_group": "Fd-3m", "property": "relaxed structure and ground state", "method": {"name": "r²SCAN+rVV10", "program": "dft", "in_general": "The crystal is relaxed with density functional theory in a plane-wave PAW code, using r²SCAN+rVV10, with spin. That is r²SCAN, a meta-GGA functional, with the nonlocal rVV10 term for dispersion forces. DFT starts from a learned potential's guess (PET-MAD or PET-OMat) where that lies near the starting structure, and from the starting structure too where the guess goes far. A few collinear magnetic orders are tried wherever a moment survives, and the relaxation keeps the starting symmetry unless such an order lowers it. All this is at 0 K, for perfectly ordered crystals, without zero-point energy, spin–orbit coupling or a Hubbard U."}, "structure": {"origin_choice": 2, "cell": {"a": 8.023}, "sites": [["Co", "8a", 0.125, 0.125, 0.125], ["Co", "16d", 0.5, 0.5, 0.5], ["O", "32e", 0.2632, 0.2632, 0.2632]], "relaxed_in": "r²SCAN+rVV10", "starting_structure": "a measured one from the Crystallography Open Database", "before_relaxation": {"space_group": "Fd-3m", "origin_choice": 2, "cell": {"a": 8.082}, "sites": [["Co", "8a", 0.125, 0.125, 0.125], ["Co", "16d", 0.5, 0.5, 0.5], ["O", "32e", 0.2627, 0.2627, 0.2627]]}}, "values": {"volume_Å3_per_atom": 9.22, "density_g_per_cm3": 6.19, "formation_energy_eV_per_atom": -1.41, "cohesive_energy_eV_per_atom": 5.18, "band_gap_eV": 1.26, "least_direct_gap_eV": 1.3, "magnetic_order": "antiferromagnetic", "net_spin_moment_μB_per_formula_unit": 0.0, "largest_atomic_spin_moment_μB": 2.33}, "measured": ["Measured at 301 K: a = 8.082 Å (Physics and Chemistry of Minerals 17, 168, 1990; COD 9005887). The relaxed volume is 2.2% smaller. In the measured cell, the relaxed fractional coordinates put every atom within 0.01 Å of its measured place."], "notes_on_the_results": {"notes": ["Relaxed Co₃O₄: space group Fd-3m, 14 atoms in the primitive cell, 9.22 Å³ per atom, 6.19 g/cm³", "Neighbours: Co1 has 4 O at 1.92 Å [CoO₄ tetrahedron]. Co2 has 6 O at 1.91 Å [CoO₆ octahedron, angles 83 to 97°]. O has 4 Co (3 at 1.91 and 1 at 1.92 Å). The shortest Co–Co distance is 2.84 Å.", "Formation energy: −1.410 eV per atom, from ferromagnetic fcc Co (space group Fm-3m, lower in r²SCAN+rVV10 than its usual form) and O₂ molecules.", "Magnetism: antiferromagnetic, with no net moment. Spins are opposed in 3/4 of the Co1–Co1 pairs at 3.47 Å. The spins form (111) layers 1.2 to 3.5 Å apart, two up and two down. The moments within atomic spheres, whose radii are about 0.4 of each atom's shortest bond and so grow with it, are Co1 ±2.33, O ±0.06 μB.", "This is the lowest state found from 11 collinear starts. On the structure relaxed from parallel spins, rougher runs with fewer k-points give the states these energies in meV per magnetic atom, by the share of Co1–Co1 pairs that are opposed: this order (3/4 at 3.47 Å), −22; all at 3.47 Å, −17.9; half at 3.47 Å, −16.2; 1/4 at 3.47 Å, −1.0; parallel, 0. With the full k-points, and relaxed only where that promised a gain, this state lies 22 meV per magnetic atom below parallel spins. Relaxing this order promised next to no gain, so its structure is the one to which the parallel start relaxed. The list leaves out the state without moments, which lies at +2008. The atoms that count as magnetic here are 1/3 of the Co.", "Band gap (r²SCAN+rVV10): 1.26 eV, indirect. The least direct gap is 1.30 eV. That is in the zone of the magnetic cell, which is twice as large as the crystal's primitive cell and folds its bands."]}, "run_times": {"this_calculation": ["r²SCAN+rVV10 single point, 14 runs: from 5 s (14 atoms, 4×4×4 k-mesh, light settings) to 60 s (28 atoms, 32 k-points, spin-polarised, light settings) on 4 vCPUs, summing to 7.0 min.", "r²SCAN+rVV10 single point (28 atoms, 256 k-points, spin-polarised): 99 s on 16 vCPUs (Intel Xeon).", "r²SCAN+rVV10 relaxation (14 atoms, 4×4×4 k-mesh, spin-polarised, 5 steps): 49 s on 4 vCPUs (Intel Xeon).", "r²SCAN+rVV10 single point with band energies, 3 runs (28 atoms, 256 k-points, spin-polarised): from 41 s (bands at 29 k-points) to 2.0 min (bands at 47 k-points) on 16 vCPUs, summing to 3.5 min.", "Together these used 1.9 vCPU-hours."]}}